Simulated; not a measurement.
{"formula": "KTiO(AsO4)", "space_group": "Pna2_1", "property": "relaxed structure and ground state", "method": {"name": "BLYP", "program": "dft", "in_general": "The crystal is relaxed with density functional theory in a plane-wave PAW code, using BLYP, a GGA functional, with spin. DFT starts from a learned potential's guess (PET-MAD or PET-OMat) where that lies near the starting structure, and from the starting structure too where the guess goes far. A few collinear magnetic orders are tried wherever a moment survives, and the relaxation keeps the starting symmetry unless such an order lowers it. All this is at 0 K, for perfectly ordered crystals, without zero-point energy, spin–orbit coupling, a Hubbard U or long-range dispersion forces."}, "values": {"volume_Å3_per_atom": 15.61, "density_g_per_cm3": 3.22, "formation_energy_eV_per_atom": -2.194, "band_gap_eV": 3.12, "least_direct_gap_eV": 3.12, "magnetic_order": "none"}, "structure": {"cell": {"a": 13.461, "b": 6.73, "c": 11.026}, "sites": [["K", "4a", 0.1069, 0.206, 0], ["K", "4a", 0.1251, 0.7817, 0.2574], ["Ti", "4a", 0.1283, 0.508, 0.5669], ["Ti", "4a", 0.2454, 0.7709, 0.819], ["As", "4a", 0.0024, 0.3335, 0.3078], ["As", "4a", 0.1808, 0.01, 0.558], ["O", "4a", 0.0084, 0.5371, 0.6728], ["O", "4a", 0.0151, 0.5038, 0.42], ["O", "4a", 0.0989, 0.8204, 0.8324], ["O", "4a", 0.1065, 0.1868, 0.2876], ["O", "4a", 0.1066, 0.2108, 0.5867], ["O", "4a", 0.1093, 0.8079, 0.5212], ["O", "4a", 0.2171, 0.5613, 0.679], ["O", "4a", 0.2207, 0.4534, 0.4306], ["O", "4a", 0.2401, 0.5437, 0.9355], ["O", "4a", 0.243, 0.4689, 0.1807]], "relaxed_in": "BLYP", "starting_structure": "a measured one from the Crystallography Open Database", "before_relaxation": {"space_group": "Pna2_1", "cell": {"a": 13.13, "b": 6.581, "c": 10.781}, "sites": [["K", "4a", 0.1075, 0.1977, 0], ["K", "4a", 0.1227, 0.7802, 0.2568], ["Ti", "4a", 0.1256, 0.5058, 0.5689], ["Ti", "4a", 0.2472, 0.7678, 0.819], ["As", "4a", 0.0019, 0.3304, 0.3113], ["As", "4a", 0.1814, 0.0065, 0.5592], ["O", "4a", 0.0066, 0.5341, 0.6784], ["O", "4a", 0.0129, 0.4948, 0.4274], ["O", "4a", 0.0988, 0.8262, 0.8311], ["O", "4a", 0.1061, 0.1822, 0.2926], ["O", "4a", 0.1057, 0.2065, 0.5872], ["O", "4a", 0.1081, 0.8057, 0.5229], ["O", "4a", 0.2177, 0.5555, 0.6813], ["O", "4a", 0.2206, 0.4569, 0.4313], ["O", "4a", 0.238, 0.5414, 0.9376], ["O", "4a", 0.2404, 0.4648, 0.18]]}}, "measured": ["Measured at an unlisted temperature: a = 13.130 Å, b = 6.581 Å and c = 10.781 Å (Mayo et al., Acta Crystallographica B, 1994; COD 2101228). The relaxed volume is 7.2% larger. In the measured cell, the relaxed fractional coordinates put every atom within 0.09 Å of its measured place."], "notes_on_the_results": {"notes": ["Relaxed KTiO(AsO₄): space group Pna2_1, 64 atoms in the primitive cell, 15.61 Å³ per atom, 3.22 g/cm³", "Neighbours: K1 has 9 O at 2.70 to 3.23 Å. K2 has 8 O at 2.76 to 3.20 Å [1 more O at 3.64 Å]. Ti1 has 6 O (1 at 1.76 and 5 at 1.98 to 2.22 Å) [TiO₆ octahedron, uneven bonds, angles 76 to 103°]. Ti2 has 6 O at 1.80 to 2.13 Å [TiO₆ octahedron, uneven bonds, angles 83 to 95°]. As1 and As2 have 4 O at 1.69 to 1.74 Å [AsO₄ tetrahedron, angles 104 to 114°]. O1, O2, O6 and O9 have 1 As at 1.69 to 1.74 Å, 1 Ti at 2.00 to 2.22 Å (As–O–Ti 125 to 130°) and 2 K at 2.70 to 3.20 Å. O3 has 1 As at 1.73 Å, 1 Ti at 2.00 Å (As–O–Ti 132°) and 1 K at 3.19 Å. O4 and O10 have 1 As at 1.72 to 1.73 Å, 1 Ti at 2.03 to 2.10 Å (As–O–Ti 126 to 131°) and 2 K (1 at 2.76 to 2.77 and 1 at 3.17 to 3.23 Å). O5 has 1 As at 1.71 Å and 1 Ti at 2.03 Å (As–O–Ti 132°). O7 has 2 Ti at 1.76 and 2.13 Å (140° apart) and 2 K at 2.97 and 3.23 Å. O8 has 2 Ti at 1.80 and 1.98 Å (144° apart) and 2 K at 2.98 and 3.19 Å. The shortest K–As distance is 3.48 Å, Ti–Ti 3.59 Å and K–Ti 3.78 Å.", "Formation energy: −2.194 eV per atom, from bcc K (space group Im-3m), hcp Ti (space group P6_3/mmc), grey As (space group R-3m) and O₂ molecules.", "Magnetism: no moments survive from a start with parallel spins.", "Band gap (BLYP): 3.12 eV, direct, at Γ."]}, "run_times": {"this_calculation": ["The learned potential PET-MAD, first guess at the structure, which DFT may not use (64 atoms): 21 s on 4 vCPUs (AMD EPYC).", "BLYP single point, 2 runs (64 atoms): 33 s (54 k-points) and 37 s (12 k-points, spin-polarised) on 16 vCPUs.", "BLYP relaxation (64 atoms, 12 k-points, 8 steps): 36 s on 16 vCPUs (AMD EPYC).", "BLYP single point with band energies, 2 runs (64 atoms, 12 k-points): 26 s (bands at 17 k-points) and 46 s (bands at 27 k-points) on 16 vCPUs (AMD EPYC).", "Together these used 49 vCPU-minutes."]}}